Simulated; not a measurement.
{"formula": "FrNiPdF5", "space_group": "Imma", "property": "orbital make-up of the electronic states", "method": {"name": "r²SCAN+U (U = 2.4 eV on Ni), with Löwdin's projections of the states", "program": "our DFT code", "known_error": "In our tests on eleven compounds of Cr to Ni, VASP's U, which acts on other orbitals than our DFT code's, gave the d states 1 to 9 points more of the valence edge, in one made the lowest empty state another band's, and moved the d states' centre up by up to 0.4 eV and the anion's p down by up to 0.6 in the five where those were compared, while another choice of orbitals often changes a share by 10 to 60% of itself."}, "notes": ["Our DFT code projects the states on free atoms' orbitals, made orthogonal by Löwdin's method, and our own script averages over energy, so counts and shares are approximate.", "A shell's centre is the mean energy of the middle 80% of its filled states, over all its element's atoms, and its marks are the means around their 10% and 90% points. Its count includes its share of the bonds, so a formally empty shell has one too.", "What a shell has below the lowest energy that is counted, as in the 2s bands of N, O and F, is left out, so its count can be short.", "Energies are from the valence-band top, and states are counted down to −12 eV. A shell may have gaps between its marks, so its centre is a mean and needn't be a level. Weight in a distant band can pull a mark far out, and the centre too.", "The U lowers the filled states of the shell that it acts on and raises the empty ones, so these figures depend on its size.", "The shares of the highest filled and the lowest empty state are means over any states that are degenerate with them. Those within 0.3 eV can differ, since a flatter band nearby can outweigh that state.", "The rest of the states lies in shells that aren't named, such as most elements' outer s, or in no orbital, as between the atoms. Most metals' empty p shells aren't projected on, so their neighbours' counts and shares take in part of that weight.", "The values leave out spin–orbit coupling.", "The remaining notes are on the crystal's structure and ground state.", "Nearly all the compounds of Fr from which the hull is built are copies of like elements' compounds, so a missing competing phase is likelier than usual.", "In our tests on five chlorides and bromides, the gap in r²SCAN with a U was up to 1.5 eV too narrow. We have tested no fluoride, whose gap may be several eV too narrow.", "r²SCAN+U can choose the wrong magnetic order, or give one to a crystal that really has none."], "structure": {"cell": {"a": 6.677, "b": 7.549, "c": 10.549}, "sites": [["Fr", "4e", 0, 0.25, 0.6212], ["Ni", "4a", 0, 0, 0], ["Pd", "4c", 0.25, 0.25, 0.25], ["F", "4e", 0, 0.25, 0.9318], ["F", "16j", 0.221, 0.0635, 0.1205]], "relaxed_in": "r²SCAN+U (U = 2.4 eV on Ni)", "starting_structure": "a guess, made by putting other elements into another crystal's structure, with its cell estimated from like compounds, by learned potentials and a fit to DFT's volumes"}, "values": {"filled_shells": {"Ni 3d": {"electrons_per_atom": 8.1, "centre_eV": -3.17, "lower_mark_eV": -6.2, "upper_mark_eV": -1.8}, "Pd 4d": {"electrons_per_atom": 8.4, "centre_eV": -1.98, "lower_mark_eV": -6.1, "upper_mark_eV": -0.8}, "F 2p": {"electrons_per_atom": 5.7, "centre_eV": -4.64, "lower_mark_eV": -6.7, "upper_mark_eV": -2.3}}, "shares_within_0.3_eV_of_the_valence_band_top_percent": {"Pd 4d": 83, "F 2p": 10, "Ni 3d": 1, "the rest": 7}, "shares_within_0.3_eV_of_the_conduction_band_bottom_percent": {"Pd 4d": 61, "F 2p": 30, "Ni 3d": 3, "the rest": 6}, "shares_of_the_highest_filled_state_percent": {"Pd 4d": 81, "F 2p": 11, "Ni 3d": 1, "the rest": 6}, "shares_of_the_lowest_empty_state_percent": {"Pd 4d": 67, "F 2p": 28, "the rest": 5}}, "ground_state": {"method": "r²SCAN+U", "program": "our DFT code", "energy_above_hull_meV_per_atom": 0, "magnetic_order": "antiferromagnetic"}, "run_times": {"this_property": ["Our DFT code, r²SCAN+U single point with density of states (16 atoms, 5×5×5 k-mesh, 11×11×11 k-mesh for the density of states, spin-polarised): 2.9 min on 16 vCPUs (Intel Xeon)."]}}